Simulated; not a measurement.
{"formula": "La4Ir2Se", "space_group": "R-3m", "property": "orbital make-up of the electronic states", "method": {"name": "r²SCAN+rVV10, with Löwdin's projections of the states", "program": "our DFT code", "known_error": "In our tests on 61 crystals, our DFT code and VASP agreed within 0.05 eV on a centre and 1 point on a share nine times in ten, but another choice of orbitals often changes a share by 10 to 60% of itself, and typically moves a centre by 0.1 eV, or by 0.3 for an early metal's d and 0.7 for a metal's p."}, "notes": ["Our DFT code projects the states on free atoms' orbitals, made orthogonal by Löwdin's method, and our own script averages over energy, so counts and shares are approximate.", "A shell's centre is the mean energy of the middle 80% of its filled states, over all its element's atoms, and its marks are the means around their 10% and 90% points. Its count includes its share of the bonds, so a formally empty shell has one too.", "Energies are from the Fermi level, and states are counted down to −12 eV, or −17 for La 5d and Se 4p. A shell may have gaps between its marks, so its centre is a mean and needn't be a level. Weight in a distant band can pull a mark far out, and the centre too.", "Densities of states are of both spins, and are converged to about 5%, except beside narrow peaks and in dips. Those at the Fermi level are averaged over about 0.1 eV, so beside a steep edge they take in its tail.", "The rest of the states lies in shells that aren't named, such as most elements' outer s, or in no orbital, as between the atoms. Most metals' empty p shells aren't projected on, so their neighbours' counts and shares take in part of that weight.", "The d shell of La is wide enough to take in part of the neighbours' states, so its weight in the filled states and at the Fermi level can be too high.", "The f shell of La is empty in the free atom, so its count is mixed in from other states, and its weight in the filled states and at the Fermi level depends much on the projection.", "These states are calculated without spin–orbit coupling, which would split Ir 5d and Se 4p."], "values": {"filled_shells": {"La 5d": {"electrons_per_atom": 2.0, "centre_eV": -2.53, "lower_mark_eV": -4.0, "upper_mark_eV": -0.4}, "La 4f": {"electrons_per_atom": 0.2, "centre_eV": -2.33, "lower_mark_eV": -3.3, "upper_mark_eV": -0.5}, "Ir 5d": {"electrons_per_atom": 8.0, "centre_eV": -2.64, "lower_mark_eV": -3.4, "upper_mark_eV": -2.2}, "Se 4p": {"electrons_per_atom": 4.6, "centre_eV": -3.57, "lower_mark_eV": -4.4, "upper_mark_eV": -2.4}}, "states_at_the_fermi_level_per_eV_per_atom": 0.31, "mean_states_per_eV_per_atom_in_ranges_from_the_fermi_level": {"−1.5 to 0 eV": 0.38, "−0.3 to 0 eV": 0.44, "0 to 0.3 eV": 0.34, "0 to 1.5 eV": 1.09}, "shares_at_the_fermi_level_percent": {"La 5d": 67, "La 4f": 6, "Ir 5d": 5, "Se 4p": 1, "the rest": 20}, "states_at_the_fermi_level_per_eV_per_atom_of_its_element": {"La 5d": 0.37, "La 4f": 0.034, "Ir 5d": 0.056, "Se 4p": 0.023}}, "structure": {"cell": {"a": 4.21, "c": 40.967}, "sites": [["La", "6c", 0, 0, 0.1246], ["La", "6c", 0, 0, 0.2846], ["Ir", "6c", 0, 0, 0.4228], ["Se", "3a", 0, 0, 0]], "relaxed_in": "r²SCAN+rVV10", "starting_structure": "a calculated one from the Alexandria database"}, "ground_state": {"method": "r²SCAN+rVV10", "program": "our DFT code", "energy_above_hull_meV_per_atom": 27, "magnetic_order": "none"}, "notes_on_the_results": {"notes": ["Within 1.5 eV of the Fermi level the density of states, per eV and atom and averaged over about 0.1 eV, is highest (1.56) at +1.20 eV. Within 1.5 eV of the Fermi level it is lowest (0.013) at the lower end of that range."]}, "run_times": {"this_property": ["Our DFT code, r²SCAN+rVV10 single point with density of states (7 atoms, 10×10×10 k-mesh, 18×18×18 k-mesh for the density of states): 52 s on 16 vCPUs (AMD EPYC)."]}}